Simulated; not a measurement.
{"formula": "Sr2TeF2", "space_group": "I4/mmm", "property": "Seebeck coefficient against doping and temperature", "of": {"carriers": "holes"}, "method": {"name": "Boltzmann equation at a constant relaxation time, on r²SCAN's bands with spin–orbit coupling", "program": "The DFT code and BoltzTraP2 26.3.1", "known_error": "In our only tests with gaps over 1 eV in r²SCAN, on three oxides and TiCoSb, whose gaps reach 2.2 eV, it fell short of all 14 measured coefficients, typically by a third."}, "notes": ["BoltzTraP2 interpolated the bands from 405 k-points that symmetry leaves distinct, and misses further points near the edges by about 1 meV.", "Each mass is that of one parabolic band with as many holes and the same conductivity or Seebeck coefficient.", "While one sign of carrier conducts, the coefficient depends on how the relaxation time changes with energy, and not on its length. The second set of values has scattering in proportion to the density of states, which in doped crystals missed measurements by more, nearly always falling short, and sometimes had the wrong sign.", "Doping only moves the Fermi level in the static crystal's bands, which is crude at 10²¹ per cm³. Phonon drag and polarons are left out, and whether the crystal can be so doped or so heated isn't calculated.", "The remaining notes are on the crystal's structure and ground state.", "The gap in r²SCAN is typically 20 to 30% too narrow, by our tests."], "caution": "Some of these results are doubtful; see the notes after them.", "values": {"net_doping_per_cm3": [1e+18, 1e+19, 1e+20, 1e+21], "seebeck_coefficient_microvolt_per_K": {"300 K": [683, 484, 287, 102], "600 K": [748, 550, 352, 157], "900 K": [779, 581, 382, 184]}, "seebeck_coefficient_with_scattering_by_density_of_states_microvolt_per_K": {"300 K": [664, 466, 269, 86], "600 K": [743, 545, 347, 163], "900 K": [791, 593, 395, 204]}, "seebeck_coefficient_by_axis_microvolt_per_K": {"a": {"300 K": [683, 484, 287, 102], "600 K": [748, 550, 352, 157], "900 K": [779, 581, 382, 184]}, "c": {"300 K": [670, 471, 273, 91], "600 K": [721, 523, 324, 122], "900 K": [743, 544, 345, 141]}}, "conductivity_over_relaxation_time_1e18_per_ohm_m_s": {"300 K": [0.042, 0.42, 4.2, 40], "600 K": [0.04, 0.4, 4.0, 38], "900 K": [0.038, 0.38, 3.8, 37]}, "conductivity_over_relaxation_time_by_axis_1e18_per_ohm_m_s": {"a": {"300 K": [0.063, 0.63, 6.3, 60], "600 K": [0.059, 0.59, 5.9, 57], "900 K": [0.057, 0.57, 5.6, 55]}, "c": {"300 K": [0.00016, 0.0016, 0.015, 0.13], "600 K": [0.00013, 0.0013, 0.012, 0.11], "900 K": [0.0001, 0.001, 0.01, 0.089]}}, "fermi_level_below_the_valence_band_top_eV": {"300 K": [-0.15, -0.09, -0.03, 0.07], "600 K": [-0.34, -0.22, -0.1, 0.05], "900 K": [-0.55, -0.37, -0.19, 0.02]}, "conductivity_mass_in_electron_masses": {"300 K": [0.67, 0.67, 0.67, 0.7], "600 K": [0.71, 0.71, 0.71, 0.74], "900 K": [0.75, 0.75, 0.75, 0.77]}, "seebeck_mass_in_electron_masses": {"300 K": [4.3, 4.3, 4.2, 3.7], "600 K": [3.6, 3.6, 3.6, 3.3], "900 K": [3.0, 3.0, 3.0, 2.8]}, "highest_power_factor_over_relaxation_time_1e10_W_per_m_K2_s": {"300 K": 48, "600 K": 95, "900 K": 120}, "doping_at_that_power_factor_per_cm3": {"300 K": 4e+20, "600 K": 9e+20, "900 K": 1e+21}, "seebeck_coefficient_at_that_power_factor_microvolt_per_K": {"300 K": 162, "600 K": 169, "900 K": 184}, "gap_of_these_bands_eV": 2.79}, "structure": {"cell": {"a": 4.161, "c": 13.18}, "sites": [["Sr", "4e", 0, 0, 0.3534], ["Te", "2a", 0, 0, 0], ["F", "4d", 0, 0.5, 0.25]], "relaxed_in": "r²SCAN", "starting_structure": "a calculated one, made by putting other elements into a structure from the Materials Project or the Crystallography Open Database and relaxing it with the learned potential PET-OMat"}, "ground_state": {"method": "r²SCAN", "program": "dft", "energy_above_hull_meV_per_atom": 16, "magnetic_order": "none"}, "notes_on_the_results": {"notes": ["The bands have a gap of 2.79 eV, against a gap of 2.83 eV without spin–orbit coupling.", "Within 0.3 eV of their top, the valence bands have maxima at the zone-boundary point k = (0.5, 0, 0.5) (2 valleys) and at Γ (one valley, 0.01 eV lower). Here k is in the reciprocal axes of the conventional cell. Valleys with a barrier of under 15 meV between them count as one.", "The values without an axis are for grains of all orientations side by side. It can conduct under 5% as well along c as it does at best, so the coefficient there is of little use.", "The highest power factor is sought among the dopings of 10¹⁷ to 10²¹ per cm³ that give the coefficient the carriers' own sign, and leave the Fermi level within 0.5 eV of the gap. At 900 K it is still rising at one of those limits."]}, "run_times": {"this_property": ["r²SCAN+SOC single point with band energies (5 atoms, 72 k-points, bands at 48 k-points): 18 s on 4 vCPUs (Intel Xeon).", "r²SCAN+SOC single point with band energies, 2 runs (5 atoms, 72 k-points): 20 s (bands at 150 k-points) and 21 s (bands at 247 k-points) on 16 vCPUs (Intel Xeon).", "BoltzTraP2, band interpolation and Boltzmann transport (5 atoms, 5 bands, 405 irreducible k-points): 5 s on 4 vCPUs (AMD EPYC).", "BoltzTraP2, band interpolation and search for valleys (5 atoms, 5 bands, 405 irreducible k-points): 4 s on 4 vCPUs (AMD EPYC).", "Together these used 13 vCPU-minutes."]}}